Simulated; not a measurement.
{"formula": "Cu2ZnSiTe4", "space_group": "I-42m", "property": "effective masses", "method": {"name": "r²SCAN+rVV10 without spin–orbit coupling or phonons, as the bare bands' conductivity masses, averaged over each edge's carriers at 300 K", "program": "The DFT code and BoltzTraP2 26.3.1", "known_error": "In our tests against HSE06 with spin–orbit coupling, r²SCAN's mean masses were 8% off for the electrons of 12 semiconductors and 13% off for the holes of nine, which were mostly too light."}, "notes": ["A carrier's mass is the harmonic mean over directions.", "The distance to the next band is the least at one k-point, among the states within 0.1 eV of the edge.", "Spin–orbit coupling on its heavy atoms can change the masses markedly.", "Spin–orbit coupling splits a degenerate valence top, and can make the holes' density-of-states mass lighter.", "Coordinates of k are in the reciprocal axes of the conventional cell.", "The remaining notes are on the crystal's structure and ground state.", "r²SCAN+rVV10 puts Cu's and Ag's filled d levels too high, so such a compound's gap is typically 0.6 to 1.1 eV too narrow, and can close.", "With spin–orbit coupling a gap in r²SCAN+rVV10 is usually too narrow, so it needn't be nearer the real one than the gap without."], "structure": {"cell": {"a": 5.948, "c": 11.838}, "sites": [["Cu", "4d", 0, 0.5, 0.25], ["Zn", "2a", 0, 0, 0], ["Si", "2b", 0, 0, 0.5], ["Te", "8i", 0.2423, 0.2423, 0.3703]], "relaxed_in": "r²SCAN+rVV10", "starting_structure": "a calculated one from the Materials Project"}, "values": {"electron_mass_mₑ": 0.23, "electron_masses_by_direction_mₑ": {"in the ab plane": 0.21, "along c": 0.28}, "electron_density_of_states_mass_mₑ": 0.36, "effective_density_of_conduction_states_at_300_K_per_cm3": 5.4e+18, "conduction_bottom_at": "zone-boundary point k = (0.5, 0.5, 0)", "distance_to_the_next_conduction_band_eV": 1.06, "hole_mass_mₑ": 0.42, "hole_masses_by_direction_mₑ": {"in the ab plane": 0.41, "along c": 0.42}, "hole_density_of_states_mass_mₑ": 0.95, "effective_density_of_valence_states_at_300_K_per_cm3": 2.3e+19, "valence_top_at": "Γ", "distance_to_the_next_valence_band_eV": 0.0}, "ground_state": {"method": "r²SCAN+rVV10", "program": "dft", "energy_above_hull_meV_per_atom": 9, "magnetic_order": "none"}, "notes_on_the_results": {"notes": ["Two bands meet at the valence top."]}, "run_times": {"this_property": ["r²SCAN+rVV10 single point with band energies (8 atoms, 147 k-points, bands at 30 k-points): 30 s on 4 vCPUs (Intel Xeon).", "r²SCAN+rVV10 single point with band energies, 5 runs (8 atoms, 147 k-points): from 18 s (bands at 253 k-points) to 37 s (bands at 249 k-points) on 16 vCPUs, summing to 2.4 min.", "BoltzTraP2, band interpolation and Boltzmann transport (8 atoms, 4 bands, 641 irreducible k-points): 15 s on 4 vCPUs (AMD EPYC).", "Together these used 42 vCPU-minutes."]}}